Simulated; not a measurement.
{"formula": "La3Ir2", "space_group": "R-3c", "property": "Mössbauer parameters", "of": {"nucleus": "193Ir"}, "method": {"name": "r²SCAN", "program": "dft", "known_error": "These runs use's own PAW data, which differ from the ground state's."}, "notes": ["Spin–orbit coupling is left out, which can move the gradients at and beside Ir. In our tests it moved some heavy elements' by next to nothing, and Bi's in Bi₂Se₃ by over half."], "structure": {"cell": {"a": 7.246, "c": 19.797}, "sites": [["La", "18e", 0.3298, 0, 0.25], ["Ir", "12c", 0, 0, 0.166]], "relaxed_in": "r²SCAN", "starting_structure": "a calculated one from the Alexandria database"}, "values": {"sites": {"Ir": {"isomer_shift_mm_per_s": 3.29, "quadrupole_splitting_mm_per_s": -1.73, "Vzz_1e21_V_per_m2": -11.2, "asymmetry": 0, "Vzz_axis": "along c"}}}, "ground_state": {"method": "r²SCAN", "program": "dft", "energy_above_hull_meV_per_atom": 16, "magnetic_order": "none"}, "notes_on_the_results": {"notes": ["The parameters are for atoms at rest. Velocities are for the γ ray of 73 keV. The splitting has the sign of eQVzz, for the ground level's tabulated quadrupole moment Q of +751 mb (Stone, IAEA, INDC(NDS)-0833, 2021).", "By Löwdin's projections in the DFT code, Ir's d orbitals hold 8.15 electrons, and dxy + dx²−y² − (dxz + dyz)/2 − dz² is +0.04, with z along the axis of Vzz. These counts move charge from anions to cations, so they compare only between sites with like neighbours, and to about 0.03 electron. A positive imbalance makes Vzz more positive, but uneven p orbitals, which aren't counted, often outweigh it.", "The isomer shift is against Ir metal, from the density at the nucleus by a straight line that is fitted to the measured shifts of 7 sites. So few sites make the known error itself unsure, and five of them are complex ions, which we calculated in salts of our own choice.", "The remaining notes are on the crystal's structure and ground state.", "Another structure of this formula, one from the Materials Project in space group R-3, lies 5 meV per atom below the crystal."]}, "run_times": {"this_property": ["r²SCAN single point with electric field gradients (10 atoms, 12×12×12 k-mesh): 5.9 min on 4 vCPUs (Intel Xeon).", "r²SCAN single point with electric field gradients on a coarser k-mesh as a check (10 atoms, 9×9×9 k-mesh): 2.8 min on 4 vCPUs (Intel Xeon).", "r²SCAN single point (10 atoms, 7×7×7 k-mesh): 25 s on 4 vCPUs (AMD EPYC).", "Together these used 36 vCPU-minutes."]}}